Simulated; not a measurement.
{"formula": "Sc6Fe2Ir", "space_group": "Immm", "property": "electric field gradients and quadrupole couplings", "method": {"name": "r²SCAN", "program": "dft", "known_error": "These runs use the DFT code's usual PAW data, as the ground state did."}, "notes": ["The gradients are for atoms at rest. Vzz is the tensor's principal value of largest size. A coupling is the size of eQVzz/h, for the isotope's tabulated quadrupole moment Q (Stone, IAEA, INDC(NDS)-0833, 2021). A site's number counts its element's sites in the structure's order.", "Spin–orbit coupling is left out, which can move the gradients at and beside Ir. In our tests it moved some heavy elements' by next to nothing, and Bi's in Bi₂Se₃ by over half.", "The remaining notes are on the crystal's structure and ground state.", "r²SCAN puts the magnetic metals Cr, Fe and Co too low in energy beside many of their compounds, so one that has been made can seem unstable, most of all where that element is among its competing phases.", "r²SCAN can give a metal moments that are too large, or that the real one lacks, and can choose the wrong order."], "caution": "Some of these results are doubtful; see the notes after them.", "values": {"sites": {"Sc1": {"Vzz_1e21_V_per_m2": -1.61, "asymmetry": 0.73, "isotope": "45Sc", "quadrupole_coupling_size_MHz": 8.56, "highest_NQR_line_MHz": 1.73}, "Sc2": {"Vzz_1e21_V_per_m2": -3.1, "asymmetry": 0.71, "isotope": "45Sc", "quadrupole_coupling_size_MHz": 16.5, "highest_NQR_line_MHz": 3.34}, "Sc3": {"Vzz_1e21_V_per_m2": 2.58, "asymmetry": 0.53, "isotope": "45Sc", "quadrupole_coupling_size_MHz": 13.7, "highest_NQR_line_MHz": 2.86}, "Fe1": {"Vzz_1e21_V_per_m2": 4.45, "asymmetry": 0.22}, "Fe2": {"Vzz_1e21_V_per_m2": -1.93, "asymmetry": 0.41}, "Ir1": {"Vzz_1e21_V_per_m2": -6.47, "asymmetry": 0.94, "Vzz_axis": "at 40° to its shortest bond (to Sc)", "isotope": "191Ir", "quadrupole_coupling_size_MHz": 128, "highest_NQR_line_MHz": 72.7}, "Ir2": {"Vzz_1e21_V_per_m2": -48.5, "asymmetry": 0.91, "Vzz_axis": "along c", "isotope": "191Ir", "quadrupole_coupling_size_MHz": 958, "highest_NQR_line_MHz": 541}}}, "structure": {"cell": {"a": 8.716, "b": 8.734, "c": 9.147}, "sites": [["Sc", "8l", 0, 0.1752, 0.2089], ["Sc", "8m", 0.324, 0, 0.2594], ["Sc", "8n", 0.3089, 0.2631, 0], ["Fe", "4e", 0.1321, 0, 0], ["Fe", "4g", 0, 0.3788, 0], ["Ir", "2b", 0, 0.5, 0.5], ["Ir", "2c", 0.5, 0.5, 0]], "relaxed_in": "r²SCAN", "starting_structure": "a calculated one from the Alexandria database"}, "ground_state": {"method": "r²SCAN", "program": "dft", "energy_above_hull_meV_per_atom": 99, "magnetic_order": "antiferromagnetic"}, "notes_on_the_results": {"notes": ["By Löwdin's projections in the DFT code, Ir1's d orbitals hold 8.12 electrons, and dxy + dx²−y² − (dxz + dyz)/2 − dz² is +0.01, with z along the axis of Vzz; Ir2's d orbitals hold 8.21 electrons, and dxy + dx²−y² − (dxz + dyz)/2 − dz² is +0.02, with z along the axis of Vzz. These counts move charge from anions to cations, so they compare only between sites with like neighbours, and to about 0.03 electron. A positive imbalance makes Vzz more positive, but uneven p orbitals, which aren't counted, often outweigh it.", "The gradient at Ir1 and Ir2 is less sure than the known error says.", "At Sc1, Sc2, Sc3, Fe1 and Fe2, a coarser mesh of k-points may change the gradient by up to a quarter, or by 0.04 × 10²¹ V/m² where it is small.", "The gradients are those of the magnetic state, whose order, uneven filling of the orbitals or slight distortion can give a site a gradient or an asymmetry that the structure's symmetry forbids. Where it makes a site's atoms differ, the largest is given. Vzz runs from −3.10 to −2.33 at Sc2. An NQR line leaves out the hyperfine field of that order, which would split it.", "Where the asymmetry is near 1, Vzz's sign and axis say little.", "The remaining notes are on the crystal's structure and ground state.", "In its magnetic order, a distortion strains the crystal by up to 0.6% and shifts atoms by up to 0.03 Å, which is averaged out in the structure that is given."]}, "run_times": {"this_property": ["r²SCAN single point with electric field gradients (36 atoms, 144 k-points, spin-polarised): 3.9 min on 16 vCPUs (Intel Xeon).", "r²SCAN single point with electric field gradients on a coarser k-mesh as a check (36 atoms, 96 k-points, spin-polarised): 5.1 min on 16 vCPUs (Intel Xeon).", "r²SCAN single point (36 atoms, 128 k-points, spin-polarised): 4.6 min on 16 vCPUs (Intel Xeon).", "Together these used 3.6 vCPU-hours."]}}